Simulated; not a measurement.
{"formula": "BaPtBiSb", "space_group": "Cmcm", "property": "Mössbauer parameters", "of": {"nucleus": "121Sb"}, "method": {"name": "r²SCAN+rVV10", "program": "dft", "known_error": "In our tests its isomer shifts missed 16 measured ones by 0.5 mm/s on average, and its quadrupole couplings missed 83 measured ones of various elements, three of them Sb's, by 10% in the median."}, "notes": ["The parameters are for atoms at rest. Velocities are for the γ ray of 37.13 keV. The coupling is eQVzz, for the ground level's tabulated quadrupole moment Q of −543 mb (Stone, IAEA, INDC(NDS)-0833, 2021).", "The isomer shift is against InSb, from the density at the nucleus by a straight line that is fitted to the measured shifts of 16 sites. In our tests that line put InSb itself at +0.47 mm/s, and not at zero. How well it ranks similar crystals hasn't been tested.", "Spin–orbit coupling is left out, which can move the gradients at and beside Pt, Bi and Sb. In our tests it moved some heavy elements' by next to nothing, and Bi's in Bi₂Se₃ by over half."], "structure": {"cell": {"a": 4.902, "b": 18.81, "c": 5.057}, "sites": [["Ba", "4c", 0, 0.1095, 0.25], ["Pt", "4c", 0, 0.3056, 0.25], ["Bi", "4c", 0, 0.4537, 0.25], ["Sb", "4c", 0, 0.7474, 0.25]], "relaxed_in": "r²SCAN+rVV10", "starting_structure": "a calculated one from the Open Quantum Materials Database"}, "values": {"sites": {"Sb": {"isomer_shift_mm_per_s": -0.02, "quadrupole_coupling_mm_per_s": 6.73, "Vzz_1e21_V_per_m2": -15.4, "asymmetry": 0.26, "Vzz_axis": "along b"}}}, "ground_state": {"method": "r²SCAN+rVV10", "program": "dft", "energy_above_hull_meV_per_atom": 0, "magnetic_order": "none"}, "notes_on_the_results": {"notes": ["By Löwdin's projections, Sb's valence shell holds 1.63 s and 3.36 p electrons, of which the p orbital along the axis of Vzz holds 1.24 electrons, and the two across it 1.06 each on average. These counts move charge from anions to cations, so they compare only between sites with like neighbours, and to about 0.03 electron. In our tests an imbalance of under 0.2 electron followed the gradient poorly. In a few test crystals an s electron was worth about −19 mm/s of shift, and a p electron +1."]}, "run_times": {"this_property": ["r²SCAN+rVV10 single point with electric field gradients, 2 runs (8 atoms): 19 s (972 k-points) and 25 s (1,728 k-points) on 16 vCPUs (AMD EPYC).", "r²SCAN+rVV10 single point (8 atoms, 400 k-points): 14 s on 16 vCPUs (AMD EPYC).", "Together these used 15 vCPU-minutes."]}}